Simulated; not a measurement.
{"formula": "Li4Sc3InS8", "space_group": "R-3m", "property": "Bader charges", "method": {"name": "r²SCAN, with Bader's analysis of the density", "program": "our DFT code", "known_error": "In our tests on over 100 crystals, our DFT code's and VASP's mean charges of an element differed by 0.01 e in the median, and by about 0.3 e at most, in perchlorates, where our DFT code's match a calculation with all the electrons."}, "notes": ["Sites are numbered by element in the order of the structure's list, and are given only where an element's atoms differ by 0.05 e or more.", "A Bader charge is not an oxidation state: in a salt it's usually smaller, and in an alloy it also counts how the atoms share the space.", "Our own script averages the atoms' charges, and gives any maximum of the density on a bond between two like atoms of a non-metal or metalloid to those atoms.", "The remaining notes are on the crystal's structure and ground state.", "The gap in r²SCAN is typically 20 to 30% too narrow, by our tests."], "structure": {"cell": {"a": 7.413, "c": 18.333}, "sites": [["Li", "3a", 0, 0, 0], ["Li", "9e", 0.5, 0, 0], ["Sc", "9d", 0.5, 0, 0.5], ["In", "3b", 0, 0, 0.5], ["S", "6c", 0, 0, 0.2459], ["S", "18h", 0.1649, 0.8351, 0.086]], "relaxed_in": "r²SCAN", "starting_structure": "a calculated one from the Alexandria database"}, "values": {"mean_charges_e": {"Li": 0.91, "Sc": 1.89, "In": 1.47, "S": -1.35}, "charges_of_unlike_sites_e": {"S1": -1.39, "S2": -1.33}, "mean_basin_volumes_Å3": {"Li": 3.8, "Sc": 10.0, "In": 14.4, "S": 28.9}}, "ground_state": {"method": "r²SCAN", "program": "our DFT code", "energy_above_hull_meV_per_atom": 24, "magnetic_order": "none"}, "run_times": {"this_property": ["Our DFT code, r²SCAN single point with Bader charges (16 atoms, 5×5×5 k-mesh): 18 s on 4 vCPUs (Intel Xeon)."]}}